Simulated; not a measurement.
{"formula": "MgRh14Ir", "space_group": "P4/mmm", "property": "optical response and colour of a metal", "method": {"name": "r²SCAN", "program": "dft", "known_error": "In our tests on 21 metals, its reflectance near 633 nm missed the measured one by 4 percentage points in the median, but by 19 to 28 in copper, TiN and AuAl₂, and in an earlier test by 38 in VN."}, "notes": ["The spectrum is that of independent particles, without local fields or spin–orbit coupling. The free electrons' damping isn't calculated, but taken as 0.1 eV. The transitions between bands are smeared by 0.1 eV, and their lifetimes, which would smooth peaks and dips, are left out.", "A reflectance is a flat surface's at normal incidence, and the colour is that of its mirror reflection in daylight. They and ε are means over polarisations. The film is free-standing and has that mean ε, and the sunlight is AM1.5G. The sphere is far smaller than the wavelength, and a value for a range is a mean over photon energy. The dip is the lowest clear local minimum from 390 to 750 nm, and its place is only rough.", "The lowest plasmon is taken as the first energy at which ε₁ rises through zero with an ε₂ under 2, or under 5 if that zero is sharp. The strongest peak of energy loss can lie far higher. Over 8 eV ε₁ often grazes zero, so the plasmon can be many eV wide, and another zero could have counted. Its energy hasn't been tested against measurement."], "values": {"unscreened_plasma_energy_of_free_electrons_eV": 6.06, "least_unscreened_plasma_energy_over_polarisations_eV": 5.61, "polarisation_of_plasmon_and_onset": "across c", "lowest_plasmon_eV": 8.85, "interband_onset_eV": null, "reflectance_percent": {"450 nm": 75, "550 nm": 81, "633 nm": 84, "650 nm": 83}, "permittivity_at_633_nm": {"ε1": -39, "ε2": 30}, "dip_in_reflectance": {"wavelength_nm": 390, "reflectance_percent": 74}, "interband_ε2": {"0.5 eV": 211, "0.75 eV": 107, "1 eV": 77, "1.25 eV": 65, "1.5 eV": 52, "2 eV": 27, "3 eV": 15, "5 eV": 4.2}, "plasmonic_quality_−ε1/ε2_at_633_nm": 1.3, "colour_CIELAB": {"L*": 92, "a*": 0, "b*": 5, "C*": 5}, "sunlight_absorbed_by_an_opaque_piece_percent": 17, "daylight_through_a_10_nm_film_percent": 12, "width_of_hyperbolic_range_eV": 0.0, "absorption_of_a_small_sphere_in_water_um2_per_um3": {"400 to 700 nm": 7.1, "700 to 1350 nm": 1.5}, "mean_interband_ε2_from_800_to_2500_nm": 90}, "structure": {"cell": {"a": 5.383, "c": 7.642}, "sites": [["Mg", "1a", 0, 0, 0], ["Rh", "1b", 0, 0, 0.5], ["Rh", "1d", 0.5, 0.5, 0.5], ["Rh", "2e", 0, 0.5, 0.5], ["Rh", "2f", 0, 0.5, 0], ["Rh", "8r", 0.2522, 0.2522, 0.2526], ["Ir", "1c", 0.5, 0.5, 0]], "relaxed_in": "r²SCAN", "starting_structure": "a calculated one from the Alexandria database"}, "ground_state": {"method": "r²SCAN", "program": "dft", "energy_above_hull_meV_per_atom": 17, "magnetic_order": "none"}, "notes_on_the_results": {"notes": ["The free electrons' plasma energy is 6.06 eV (6.3 across c and 5.6 along c). The plasmon is given for light polarised across c, where the crystal conducts best. With the transitions between bands, the lowest plasmon lies at 8.85 eV, where that polarisation's ε₁ rises through zero and ε₂, with the free electrons' part, is 1.6.", "For light polarised across c, the ε₂ of the transitions between bands is already over 1 at 0.3 eV, the lowest energy that is looked at, so no onset is given. A clear window, in which it stays under 1 just above the plasmon, is looked for only where the plasmon lies under 5 eV.", "The absorption of a small sphere of it in water has no strong, clear peak between 0.5 and 5 eV, but rises to 97 μm² per μm³ by 5 eV. The sphere's plasmon needs ε₁ near −3.5 and a small ε₂."]}, "run_times": {"this_property": ["r²SCAN single point with independent-particle optics (16 atoms, 256 k-points, 283 bands, k·p interpolation between the k-points): 4.5 min on 4 vCPUs (Intel Xeon)."]}}